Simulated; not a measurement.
{"material": "amorphous La₄₂Sc₂₉Al₁₆Hf₁₃ oxynitride with 12% N", "family": "amorphous high-κ oxides", "design": {"base": "La", "second": "Hf", "second_percent": 13, "third": "Sc", "third_percent": 29, "fourth": "Al", "fourth_percent": 16, "nitrogen": 12}, "nominal_atomic_percent": {"Al": 6.46, "Hf": 5.25, "La": 16.96, "N": 7.15, "O": 52.46, "Sc": 11.71}, "method": "One cell of this glass, which learned potentials quenched from the melt and DFT then relaxed. One cell's values scatter about the glass's. Springs kept the hot anions from pairing. So fast a quench leaves more disorder than a real glass has, and the composition may really crystallise or unmix. VASP then calculated the cells in r²SCAN+rVV10 at one k-point, without spin. A cell counts as relaxed if no force is over 0.15 eV/Å. A learned potential proposes how the ions follow a strain or a field, and directions in which it slides are pinned. That can leave one cell's modulus a fifth too high. The moduli are Voigt's averages, an upper bound. Neighbours are counted within 1.32 times the cation's usual distance to its three nearest anions, and their means are over the cations. The mean bond length averages each kind of bond's median. The formation energy is from the elements' crystals and molecules, whose runs had their own cutoff and k-meshes, with no correction. The electrons' responses are plain r²SCAN's. The spectrum is of independent electrons on a finer mesh, with the empty bands raised by HSE06's shift. Tauc's line is fitted where α is 30,000 to 200,000 per cm, and no gap is given where it ends well below the cells' lowest transitions. The index is at 633 nm, from ε∞ in a finite field, with that spectrum's dispersion.", "check_against_measurements": {"summary": "Against measurements on dense films and bulk glasses of oxides and oxynitrides, this method's mean error, and its root-mean-square error in a change, were: density 1% low and 5% (45 cases); Young's modulus 18% low and 21% (29 cases); index 1% high and 3% (34 cases); dielectric constant κ 3% low and 37% (76 cases); Tauc gap 13% low and 23% (31 cases, and 1 with no value). Over amorphous materials of all sorts, they were 1% high and 2% for 50 bond lengths, and 1% high and 13% for 53 coordination numbers. No formation energy or thermal conductivity was compared.", "properties": {"density": {"bar": "met", "least_change_taken_as_resolved": "12%"}, "Young's modulus": {"bar": "missed, with an error in a change of 21% (23% among films), against a bar of 11% and 64% for predicting no change", "least_change_taken_as_resolved": "26%"}, "refractive index": {"bar": "missed, with an error in a change of 4.1% among films, against a bar of 3.5% and 19% for predicting no change", "least_change_taken_as_resolved": "7%"}, "dielectric constant κ": {"bar": "missed, with an error in a change of 37% (45% among films), against a bar of 15% and 90% for predicting no change", "least_change_taken_as_resolved": "57%"}, "Tauc gap": {"bar": "missed, with an error in a change of 23%, against a bar of 9% and 39% for predicting no change", "least_change_taken_as_resolved": "26%"}, "mean bond length": {"bar": "missed, with an error in a change of 2.7% among films, against a bar of 2% and 22% for predicting no change", "least_change_taken_as_resolved": "4%"}, "mean coordination number": {"bar": "missed, with an error in a change of 13% (15% among films), against a bar of 10% and 69% for predicting no change", "least_change_taken_as_resolved": "17%"}}}, "known_limit": "In the comparison with measurements, five of nine films with much La or Zr had a calculated κ of 1.6 to 1.8 times the measured one, though two of LaLuO₃ had a third too little. So a rise in κ that comes from adding either may not be real.", "atoms_in_the_cell": {"Al": 7, "Hf": 5, "La": 16, "N": 7, "O": 52, "Sc": 12}, "density_g_per_cm3": 5.714, "youngs_modulus_gpa": 119.814, "mean_coordination": 5.825, "mean_bond_length_angstrom": 2.257, "formation_energy_ev_per_atom": -3.413, "bulk_modulus_gpa": 113.589, "shear_modulus_gpa": 45.24, "failures": [], "structure_from_the_learned_potential": {"cubic_cell_side_angstrom": 11.173, "positions_angstrom": {"Al": [[4.162, 8.659, 7.828], [4.855, 1.003, 11.073], [7.866, 5.243, 1.629], [4.758, 5.572, 0.6], [9.237, 5.365, 8.912], [10.554, 1.272, 8.28], [2.439, 0.557, 3.206]], "Hf": [[7.849, 4.913, 4.664], [10.808, 0.939, 3.319], [2.176, 2.696, 6.068], [2.815, 8.543, 4.648], [9.998, 3.134, 11.071]], "La": [[4.545, 5.357, 6.337], [7.165, 10.937, 8.818], [8.346, 7.871, 11.068], [10.403, 10.924, 0.176], [2.101, 8.991, 1.273], [0.11, 8.475, 8.741], [4.911, 11.157, 5.982], [8.157, 0.684, 5.545], [5.182, 2.926, 3.289], [7.799, 8.021, 6.563], [0.512, 6.5, 5.882], [6.19, 7.787, 3.324], [7.175, 0.164, 1.931], [2.531, 11.111, 9.183], [9.964, 8.573, 3.346], [2.288, 3.313, 0.872]], "N": [[8.056, 3.544, 6.073], [6.475, 6.243, 5.204], [1.153, 7.797, 3.508], [6.57, 5.247, 0.273], [7.119, 10.176, 6.672], [2.769, 3.714, 7.748], [8.653, 3.784, 9.691]], "O": [[0.011, 2.459, 1.791], [0.248, 2.442, 7.248], [4.482, 7.223, 11.139], [0.553, 4.27, 10.562], [2.69, 8.637, 8.848], [3.788, 10.593, 0.205], [0.201, 10.906, 7.935], [9.464, 10.888, 2.375], [9.892, 2.497, 4.189], [9.815, 5.373, 4.549], [10.461, 8.165, 1.086], [2.621, 0.765, 6.764], [1.11, 11.038, 2.217], [5.775, 4.466, 8.272], [8.124, 6.817, 2.32], [10.419, 10.843, 4.886], [3.786, 7.82, 2.87], [6.652, 9.033, 1.357], [1.515, 8.995, 6.147], [4.654, 10.295, 8.337], [10.099, 6.507, 10.012], [5.666, 2.037, 1.137], [1.024, 9.942, 10.536], [2.867, 6.395, 5.065], [6.516, 8.408, 9.666], [5.949, 2.134, 9.663], [6.204, 1.569, 7.036], [3.431, 1.887, 10.371], [7.894, 8.931, 4.261], [7.889, 6.419, 8.526], [1.461, 6.262, 8.264], [3.222, 1.885, 2.45], [0.845, 4.037, 5.105], [9.585, 4.718, 1.317], [3.779, 4.791, 10.44], [10.376, 4.948, 7.579], [1.699, 7.039, 0.01], [3.959, 4.928, 2.042], [8.528, 1.861, 0.56], [8.86, 1.321, 7.864], [7.285, 4.13, 2.888], [1.063, 5.062, 2.125], [9.223, 9.663, 9.864], [10.12, 7.91, 6.769], [3.285, 10.422, 3.984], [3.858, 3.256, 5.163], [4.583, 6.95, 8.218], [6.224, 11.025, 10.966], [1.375, 1.23, 4.489], [10.946, 1.639, 9.97], [4.351, 8.689, 6.06], [6.295, 0.907, 3.967]], "Sc": [[10.142, 3.559, 6.051], [5.303, 9.162, 11.052], [7.002, 3.088, 11.015], [2.52, 6.173, 3.073], [0.023, 6.199, 0.548], [2.931, 6.738, 9.629], [4.263, 3.331, 9.085], [0.923, 10.865, 6.054], [6.13, 6.239, 9.364], [10.787, 4.092, 3.124], [0.962, 4.338, 8.54], [7.273, 2.991, 7.877]]}}, "structure_relaxed_by_dft": {"cubic_cell_side_angstrom": 11.152, "positions_angstrom": {"Al": [[4.185, 8.652, 7.834], [4.854, 1.007, 11.043], [7.824, 5.233, 1.661], [4.757, 5.576, 0.614], [9.23, 5.34, 8.899], [10.551, 1.276, 8.224], [2.439, 0.547, 3.191]], "Hf": [[7.846, 5.038, 4.574], [10.804, 0.943, 3.301], [2.161, 2.701, 6.043], [2.815, 8.508, 4.674], [9.976, 3.117, 11.059]], "La": [[4.576, 5.318, 6.329], [7.166, 10.983, 8.799], [8.335, 7.841, 10.992], [10.395, 10.899, 0.171], [2.14, 8.964, 1.267], [0.128, 8.462, 8.683], [4.862, 0.048, 6.005], [8.15, 0.453, 5.438], [5.18, 2.899, 3.273], [7.732, 7.969, 6.685], [0.515, 6.444, 5.873], [6.17, 7.921, 3.389], [7.163, 0.131, 1.926], [2.518, 11.095, 9.18], [9.946, 8.567, 3.386], [2.29, 3.323, 0.88]], "N": [[7.994, 3.676, 6.019], [6.469, 6.341, 5.208], [1.159, 7.761, 3.536], [6.575, 5.271, 0.277], [7.088, 10.112, 6.728], [2.762, 3.748, 7.72], [8.634, 3.753, 9.66]], "O": [[0.004, 2.443, 1.772], [0.274, 2.449, 7.217], [4.48, 7.214, 11.098], [0.545, 4.247, 10.547], [2.713, 8.622, 8.86], [3.789, 10.575, 0.223], [0.212, 10.885, 7.898], [9.456, 10.9, 2.356], [9.872, 2.471, 4.188], [9.837, 5.376, 4.536], [10.396, 8.113, 1.114], [2.623, 0.776, 6.763], [1.114, 10.996, 2.206], [5.777, 4.447, 8.284], [8.054, 6.71, 2.568], [10.449, 10.779, 4.853], [3.781, 7.805, 2.877], [6.66, 8.957, 1.299], [1.514, 8.95, 6.18], [4.642, 10.297, 8.372], [10.102, 6.486, 9.984], [5.666, 2.027, 1.132], [1.028, 9.892, 10.515], [2.894, 6.37, 5.081], [6.49, 8.399, 9.571], [5.908, 2.097, 9.665], [6.186, 1.566, 7.034], [3.403, 1.881, 10.358], [7.863, 9.244, 4.169], [7.877, 6.406, 8.586], [1.426, 6.267, 8.27], [3.214, 1.87, 2.425], [0.838, 4.023, 5.065], [9.539, 4.723, 1.314], [3.807, 4.788, 10.417], [10.346, 4.922, 7.559], [1.708, 7.011, 0.035], [3.953, 4.907, 2.038], [8.505, 1.832, 0.535], [8.888, 1.369, 7.7], [7.249, 4.087, 2.889], [1.056, 5.058, 2.136], [9.209, 9.64, 9.818], [10.048, 7.873, 6.713], [3.246, 10.398, 4.016], [3.874, 3.216, 5.161], [4.581, 6.933, 8.185], [6.223, 10.995, 10.946], [1.385, 1.241, 4.468], [10.909, 1.623, 9.924], [4.361, 8.721, 6.067], [6.22, 0.851, 3.949]], "Sc": [[10.056, 3.523, 6.028], [5.298, 9.146, 10.979], [6.996, 3.08, 10.974], [2.527, 6.144, 3.09], [0.021, 6.188, 0.56], [2.915, 6.711, 9.604], [4.244, 3.316, 9.063], [0.96, 10.83, 6.029], [6.087, 6.201, 9.372], [10.772, 4.078, 3.13], [0.938, 4.322, 8.527], [7.29, 2.999, 7.794]]}}, "run_times": ["melt and quench on the learned potential PET-MAD-S 1.6 (with VASP's single points, to correct its pressure), 6 runs (97 to 99 atoms): 3,823 to 11,311 s each on 4 vCPUs (AMD EPYC, Intel Xeon).", "r²SCAN+rVV10 relaxation in VASP, 6 runs (97 to 99 atoms): 621 to 2,097 s each on 16 vCPUs (AMD EPYC, Intel Xeon).", "r²SCAN response to a field in VASP, 4 runs (97 to 99 atoms): 3,315 to 4,180 s each on 16 vCPUs (AMD EPYC).", "r²SCAN+rVV10 force constants in VASP, 4 runs (97 to 99 atoms): 932 to 1,334 s each on 16 vCPUs (AMD EPYC).", "r²SCAN+rVV10 elastic constants in VASP, 6 runs (97 to 99 atoms): 947 to 3,974 s each on 16 vCPUs (AMD EPYC, Intel Xeon).", "HSE06 levels in VASP, 4 runs (97 to 99 atoms): 281 to 511 s each on 16 vCPUs (AMD EPYC, Intel Xeon).", "r²SCAN optical spectrum in VASP, 4 runs (97 to 99 atoms): 936 to 1,893 s each on 16 vCPUs (AMD EPYC, Intel Xeon)."]}